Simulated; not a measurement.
{"formula": "GaSb", "space_group": "R-3m", "property": "Mössbauer parameters", "of": {"nucleus": "121Sb"}, "method": {"name": "r²SCAN+rVV10", "program": "dft", "known_error": "In our tests its isomer shifts missed 16 measured ones by 0.5 mm/s on average, and its quadrupole couplings missed 83 measured ones of various elements, three of them Sb's, by 10% in the median."}, "notes": ["The parameters are for atoms at rest. Velocities are for the γ ray of 37.13 keV. The coupling is eQVzz, for the ground level's tabulated quadrupole moment Q of −543 mb (Stone, IAEA, INDC(NDS)-0833, 2021).", "The isomer shift is against InSb, from the density at the nucleus by a straight line that is fitted to the measured shifts of 16 sites. In our tests that line put InSb itself at +0.47 mm/s, and not at zero. How well it ranks similar crystals hasn't been tested.", "Spin–orbit coupling is left out, which can move the gradients at and beside Sb. In our tests it moved some heavy elements' by next to nothing, and Bi's in Bi₂Se₃ by over half.", "The remaining notes are on the crystal's structure and ground state.", "With spin–orbit coupling a gap in r²SCAN+rVV10 is usually too narrow, so it needn't be nearer the real one than the gap without."], "caution": "The crystal's structure or ground state is in some doubt; see the notes after the results.", "values": {"sites": {"Sb": {"isomer_shift_mm_per_s": 0.24, "quadrupole_coupling_mm_per_s": -10.11, "Vzz_1e21_V_per_m2": 23.1, "asymmetry": 0, "Vzz_axis": "along c (towards a neighbouring Sb)"}}}, "structure": {"cell": {"a": 4.325, "c": 21.233}, "sites": [["Ga", "6c", 0, 0, 0.0577], ["Sb", "6c", 0, 0, 0.4335]], "relaxed_in": "r²SCAN+rVV10", "starting_structure": "a calculated one from the Alexandria database"}, "ground_state": {"method": "r²SCAN+rVV10", "program": "dft", "energy_above_hull_meV_per_atom": 84, "magnetic_order": "none"}, "notes_on_the_results": {"notes": ["By Löwdin's projections, Sb's valence shell holds 1.47 s and 3.28 p electrons, of which the p orbital along the axis of Vzz holds 0.97 electrons, and the two across it 1.16 each on average. These counts move charge from anions to cations, so they compare only between sites with like neighbours, and to about 0.03 electron. In our tests an imbalance of under 0.2 electron followed the gradient poorly. In a few test crystals an s electron was worth about −19 mm/s of shift, and a p electron +1.", "The remaining notes are on the crystal's structure and ground state.", "The crystal lies 84 meV per atom above another structure of this formula, one from the Materials Project in space group F-43m.", "In r²SCAN+rVV10, a gap as narrow as this crystal's is often half the real one, or less."]}, "run_times": {"this_property": ["r²SCAN+rVV10 single point with electric field gradients (4 atoms, 392 k-points): 9 s on 4 vCPUs (Intel Xeon).", "r²SCAN+rVV10 single point (4 atoms, 392 k-points): 12 s on 4 vCPUs (Intel Xeon).", "Together these used 84 vCPU-seconds."]}}